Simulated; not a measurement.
{"material": "amorphous Si₄₄Ge₁₉Te₃₇", "nominal_atomic_percent": {"Ge": 19.0, "Si": 44.0, "Te": 37.0}, "how_its_cells_were_made": "A learned potential (a NEP) cooled 6 melts of about 100 atoms (starting temperature 1200 K) at 0.7 K/ps, under 0.3 GPa, and another, PET-MAD, annealed them. VASP, in r²SCAN+rVV10 without spin, then relaxed each glass's atoms and volume at 0 K. The melts were cooled under a load, which was chosen to bring six trial glasses near their measured densities. So fast a quench leaves more disorder than a real glass has, and the composition may really crystallise or unmix.", "cell": "Number 2 of 6. One cell's values scatter about the glass's.", "atoms_in_the_cell": {"Ge": 19, "Si": 44, "Te": 37}, "structure": {"method": "A learned potential's quench, last relaxed in r²SCAN+rVV10 by our DFT code.", "cubic_cell_side_angstrom": 14.242, "positions_angstrom": {"Ge": [[7.83, 6.92, 10.86], [9.5, 2.95, 10.4], [1.55, 10.66, 13.62], [5.15, 0.03, 7.14], [0.6, 12.65, 2.87], [6.61, 13.85, 5.15], [0.84, 4.06, 9.92], [4.17, 1.69, 14.18], [9.68, 6.58, 9.15], [9.69, 1.81, 3.32], [8.53, 1.19, 5.44], [10.78, 12.18, 6.58], [12.05, 4.79, 3.9], [2.15, 6.11, 9.93], [8.61, 4.7, 11.92], [6.76, 1.43, 12.12], [4.05, 7.75, 1.02], [4.87, 5.1, 12.77], [9.63, 0.18, 14.14]], "Si": [[12.23, 7.83, 6.62], [5.36, 3.97, 2.35], [0.88, 2.63, 11.79], [12.73, 4.49, 9.91], [13.34, 8.23, 10.32], [9.01, 5.04, 1.39], [13.91, 8.48, 8.1], [6.76, 13.65, 1.44], [4.44, 10.96, 3.19], [1.24, 7.91, 11.26], [2.25, 10.79, 6.6], [12.84, 5.68, 5.99], [11.75, 2.78, 11.14], [11.88, 3.23, 13.43], [10.28, 4.89, 13.69], [8.19, 10.5, 3.33], [9.78, 4.22, 3.42], [1.87, 14.14, 8.79], [6.18, 7.56, 2.22], [8.18, 1.33, 1.47], [5.26, 13.2, 3.21], [6.15, 9.39, 3.66], [11.93, 1.12, 2.66], [8.16, 5.28, 4.77], [13.4, 1.12, 11.21], [10.05, 8.08, 7.32], [11.71, 8.58, 2.89], [11.76, 1.16, 0.29], [3.01, 1.73, 11.99], [9.42, 8.46, 3.27], [8.39, 7.34, 1.45], [3.2, 12.87, 7.16], [6.79, 3.65, 13.07], [6.06, 5.73, 3.69], [11.16, 6.91, 12.91], [4.24, 5.06, 10.44], [7.25, 3.44, 1.07], [4.03, 2.76, 10.13], [12.7, 8.63, 13.51], [8.76, 7.52, 5.37], [11.7, 6.56, 10.55], [1.62, 7.18, 7.78], [3.45, 0.46, 3.25], [9.6, 4.28, 8.34]], "Te": [[2.12, 0.42, 1.11], [9.1, 8.37, 13.41], [9.15, 0.5, 11.55], [4.24, 2.66, 4.22], [1.14, 5.58, 5.81], [8.25, 11.79, 5.54], [5.24, 7.63, 12.86], [0.96, 7.91, 13.8], [9.84, 10.28, 8.49], [7.69, 3.59, 6.68], [12.28, 10.29, 1.11], [6.63, 8.72, 6.06], [6.0, 6.02, 8.99], [9.65, 0.25, 7.61], [13.3, 13.81, 13.23], [0.02, 10.95, 7.76], [5.24, 11.99, 8.51], [13.63, 2.75, 3.63], [12.18, 13.08, 3.68], [14.23, 4.21, 13.58], [4.16, 10.6, 0.66], [8.56, 11.83, 1.2], [12.01, 3.72, 7.51], [2.4, 2.44, 8.18], [3.44, 4.63, 0.77], [1.55, 14.19, 4.88], [6.14, 1.54, 9.6], [3.49, 8.9, 7.72], [4.39, 6.06, 5.42], [12.92, 6.51, 2.14], [2.56, 10.05, 11.17], [2.65, 13.61, 11.15], [5.68, 13.55, 13.32], [12.74, 9.64, 4.91], [12.47, 10.23, 11.55], [2.09, 10.26, 4.05], [13.55, 0.12, 8.91]]}}, "density": {"method": "The volume that VASP's r²SCAN+rVV10 gave after the learned potential's quench.", "known_error": "It was about 4% under the measured density in 32 chalcogenide glasses and films.", "g_per_cm3": 4.22}, "thermal_conductivity": {"method": "Calculated by the harmonic theory of Allen and Feldman, in r²SCAN+rVV10 without spin, by our plane-wave PAW DFT code. That relaxed the cell's atoms again at its volume, to 0.003 eV/Å, and found its force constants by perturbation theory, at 300 eV and Γ. They were interpolated to 4×4×4 wavevectors. The long-ranged forces of the Born charges are left out in this cell, where the filled and empty levels at that k-point, which may be a defect's, lie within 0.5 eV, and the levels there are smeared by 0.05 eV. A mode's diffusivity sums its couplings to the others by the heat flux, and we gave that sum's delta function a Gaussian's standard deviation of 0.52 meV, which is four spacings of the lower half of the modes. The modes have Bose–Einstein statistics, and the structure is frozen at every temperature. Anharmonicity, the long free paths of sound waves, any electrons' heat and a film's interfaces are left out.", "known_error": "It usually reads low, and it failed its check on changes. For about 35 chalcogenide glasses and films at room temperature, it gave a median of about 0.75 of the measured value, and 0.6 to 1.15 for eight in ten. Most bulk selenides read about 0.7, as did Ge₂Sb₂Te₅, the best-measured film, while one laboratory's films and two Te-rich glasses mostly read high. It followed the changes among bulk Ge–Ga–Se glasses, but among like tellurides it did worse than assuming none. Other temperatures are unchecked, and many such glasses soften or crystallise below 600 K.", "at_300_k_w_per_m_k": 0.166, "along_x_y_and_z_at_300_k_w_per_m_k": [0.159, 0.168, 0.171], "by_temperature_w_per_m_k": {"100 K": 0.139, "150 K": 0.152, "200 K": 0.159, "250 K": 0.163, "300 K": 0.166, "400 K": 0.169, "500 K": 0.17, "600 K": 0.171}}, "run_times": ["r²SCAN+rVV10 relaxation, perturbation theory and Allen–Feldman sums in our DFT code (100 atoms): 760 s on 16 vCPUs (AMD EPYC)."]}